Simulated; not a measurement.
{"formula": "YSb3O9", "space_group": "P2_1/m", "property": "electric field gradients and quadrupole couplings", "method": {"name": "r²SCAN", "program": "dft", "known_error": "In our tests on 74 crystals, 83 quadrupole couplings of various elements lay typically 10% from the measured ones, and within 25% four times in five, though small ones can be far off."}, "notes": ["The gradients are for atoms at rest. Vzz is the tensor's principal value of largest size. A coupling is the size of eQVzz/h, for the isotope's tabulated quadrupole moment Q (Stone, IAEA, INDC(NDS)-0833, 2021). A site's number counts its element's sites in the structure's order.", "Spin–orbit coupling is left out, which can move the gradients at and beside Sb. In our tests it moved some heavy elements' by next to nothing, and Bi's in Bi₂Se₃ by over half.", "The remaining notes are on the crystal's structure and ground state.", "The gap in r²SCAN is typically 20 to 30% too narrow, by our tests."], "caution": "Some of these results are doubtful; see the notes after them.", "values": {"sites": {"Y": {"Vzz_1e21_V_per_m2": -3.72, "asymmetry": 0.82}, "Sb1": {"Vzz_1e21_V_per_m2": 11.4, "asymmetry": 0.63, "Vzz_axis": "towards a neighbouring O", "isotope": "121Sb", "quadrupole_coupling_size_MHz": 150, "highest_NQR_line_MHz": 42.1}, "Sb2": {"Vzz_1e21_V_per_m2": -7.43, "asymmetry": 0.22, "Vzz_axis": "at 23° to its shortest bond (to O)", "isotope": "121Sb", "quadrupole_coupling_size_MHz": 97.5, "highest_NQR_line_MHz": 29.0}, "O1": {"Vzz_1e21_V_per_m2": 14.9, "asymmetry": 0.38, "isotope": "17O", "quadrupole_coupling_size_MHz": 9.23, "highest_NQR_line_MHz": 2.7}, "O2": {"Vzz_1e21_V_per_m2": 10.4, "asymmetry": 0.95, "isotope": "17O", "quadrupole_coupling_size_MHz": 6.44, "highest_NQR_line_MHz": 1.72}, "O3": {"Vzz_1e21_V_per_m2": 11.4, "asymmetry": 0.76, "isotope": "17O", "quadrupole_coupling_size_MHz": 7.07, "highest_NQR_line_MHz": 1.94}, "O4": {"Vzz_1e21_V_per_m2": -10.9, "asymmetry": 0.95, "isotope": "17O", "quadrupole_coupling_size_MHz": 6.75, "highest_NQR_line_MHz": 1.8}, "O5": {"Vzz_1e21_V_per_m2": -6.56, "asymmetry": 0.85, "isotope": "17O", "quadrupole_coupling_size_MHz": 4.06, "highest_NQR_line_MHz": 1.1}, "O6": {"Vzz_1e21_V_per_m2": 14.7, "asymmetry": 0.39, "isotope": "17O", "quadrupole_coupling_size_MHz": 9.12, "highest_NQR_line_MHz": 2.66}}}, "structure": {"cell": {"a": 5.32, "b": 7.409, "c": 8.081, "beta": 93.74}, "sites": [["Y", "2e", 0.0338, 0.25, 0.4347], ["Sb", "2a", 0, 0, 0], ["Sb", "4f", 0.4701, 0.0052, 0.6981], ["O", "2e", 0.1157, 0.25, 0.9844], ["O", "2e", 0.3375, 0.25, 0.6557], ["O", "2e", 0.4099, 0.25, 0.3097], ["O", "4f", 0.1444, 0.5615, 0.7797], ["O", "4f", 0.2632, 0.5408, 0.4719], ["O", "4f", 0.3227, 0.5661, 0.1135]], "relaxed_in": "r²SCAN", "starting_structure": "a guess, made by putting other elements into another crystal's structure, and relaxing or resizing it with learned potentials"}, "ground_state": {"method": "r²SCAN", "program": "dft", "energy_above_hull_meV_per_atom": 0, "magnetic_order": "none"}, "notes_on_the_results": {"notes": ["By Löwdin's projections, Sb1's p orbital along the axis of Vzz holds 0.57 electrons, and the two across it 0.57 each on average; Sb2's p orbital along the axis of Vzz holds 0.58 electrons, and the two across it 0.58 each on average. These counts move charge from anions to cations, so they compare only between sites with like neighbours, and to about 0.03 electron. In our tests an imbalance of under 0.2 electron followed the gradient poorly.", "Where the asymmetry is near 1, Vzz's sign and axis say little.", "The remaining notes are on the crystal's structure and ground state.", "Learned potentials relaxed some other structures of this formula and put them higher, and DFT didn't calculate them, so one may still be lower."]}, "run_times": {"this_property": ["r²SCAN single point with electric field gradients (26 atoms, 126 k-points): 13 s on 16 vCPUs (AMD EPYC).", "r²SCAN single point (26 atoms, 126 k-points): 17 s on 16 vCPUs (AMD EPYC).", "Together these used 8.0 vCPU-minutes."]}}